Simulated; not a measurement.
{"formula": "Cs3Tl2Br5Cl2", "space_group": "I4/mmm", "property": "plasma frequency and Fermi velocity", "method": {"name": "r²SCAN+rVV10", "program": "The DFT code and BoltzTraP2 26.3.1", "known_error": "In our tests on 28 metals, its plasma frequencies missed the measured ones by 13% in the median and were mostly too high, most of all in the magnets Fe and FeSn, at 1.7 and 2.6 times the measured."}, "notes": ["BoltzTraP2 interpolated the bands from 157 irreducible k-points. The sums over the Fermi surface are at 300 K, without spin–orbit coupling. The plasma frequency is Drude's, unscreened. All electrons are taken to have one mean free path λ, which isn't calculated. Correlations that make electrons heavier are left out."], "caution": "Some of these results are doubtful; see the notes after them.", "values": {"plasma_frequency_eV": 2.35, "rms_fermi_velocity_1e5_m_per_s": 7.01, "resistivity_times_mean_free_path_1e-16_ohm_m2": 63.6, "lowest_plasma_frequency_eV": 0.08, "highest_plasma_frequency_eV": 2.88, "resistivity_times_mean_free_path_along_best_axis_1e-16_ohm_m2": 42.4, "resistivity_times_mean_free_path_along_worst_axis_1e-16_ohm_m2": null}, "structure": {"cell": {"a": 5.671, "c": 28.854}, "sites": [["Cs", "2a", 0, 0, 0], ["Cs", "4e", 0, 0, 0.1843], ["Tl", "4e", 0, 0, 0.397], ["Br", "2b", 0, 0, 0.5], ["Br", "8g", 0, 0.5, 0.0987], ["Cl", "4e", 0, 0, 0.3009]], "relaxed_in": "r²SCAN+rVV10", "starting_structure": "a calculated one from the Alexandria database"}, "ground_state": {"method": "r²SCAN+rVV10", "program": "dft", "energy_above_hull_meV_per_atom": 50, "magnetic_order": "none"}, "notes_on_the_results": {"notes": ["The plasma frequency is 2.88 eV in the ab plane and 0.08 along c, with a root mean square of 2.35. On their own k-mesh, these sums have 0.17 states per eV and atom at the Fermi level.", "The resistivity times λ is 42.4 × 10⁻¹⁶ Ω m² in the ab plane and 48000 along c, with a harmonic mean of 63.6. A product of over 999 isn't given as a value, since it is only rough, and the k-mesh's noise can make it far too low.", "A plasma frequency under 0.2 eV may be mostly the k-mesh's noise.", "The remaining notes are on the crystal's structure and ground state.", "In our runs, under 1% of the halogen-rich crystals that began from a measured structure were metals without moments. So the real crystal may distort, split its valences or take moments, and have a gap, though HSE06 seldom opened one in such a metal's own structure."]}, "run_times": {"this_property": ["r²SCAN+rVV10 single point with band energies, 5 runs (12 atoms, 100 k-points): from 7 s (bands at 30 k-points) to 34 s (bands at 320 k-points) on 16 vCPUs (Intel Xeon), summing to 90 s.", "BoltzTraP2, band interpolation and Boltzmann transport, 3 runs (12 atoms, 2 bands): from 2 s (30 irreducible k-points) to 3 s (157 irreducible k-points) on 4 vCPUs (Intel Xeon), summing to 7 s.", "Together these used 24 vCPU-minutes."]}}